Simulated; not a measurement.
{"formula": "Pt3IrO8", "space_group": "P6_3mc", "property": "altermagnetism and spin splitting", "method": {"name": "r²SCAN", "program": "dft", "known_error": "Its classing of a given order agreed with a second analysis for all 137 antiferromagnets in our tests, and r²SCAN overstated the largest splitting by 40% in the one metal that we set against photoemission (Yang et al., arXiv:2405.12575)."}, "notes": ["In the calculated order, spins are opposed in all of the Ir–Ir pairs at 5.67 Å and in none at 6.11 Å. The real crystal's pattern can be another.", "The remaining notes are on the crystal's structure and ground state.", "The ground state's two gaps alone don't show whether spin–orbit coupling has inverted the bands.", "With spin–orbit coupling a gap in r²SCAN is usually too narrow, unless the bands are inverted, so it needn't be nearer the real one than the gap without.", "The magnetic orders were compared without spin–orbit coupling, which is strong on Ir, and can change which is lowest.", "r²SCAN can choose the wrong magnetic order, or give one to a crystal that really has none."], "caution": "The crystal's structure or ground state is in some doubt; see the notes after the results.", "structure": {"cell": {"a": 6.108, "c": 8.89}, "sites": [["Pt", "6c", 0.1674, 0.8326, 0], ["Ir", "2b", "1/3", "2/3", 0.2846], ["O", "2a", 0, 0, 0.1088], ["O", "2b", "1/3", "2/3", 0.8908], ["O", "6c", 0.163, 0.837, 0.3846], ["O", "6c", 0.477, 0.523, 0.1317]], "relaxed_in": "r²SCAN", "starting_structure": "a calculated one from the Alexandria database"}, "values": {"is_altermagnet": true, "largest_spin_moment_within_a_sphere_μB": 0.34, "wave_type": "g", "mean_splitting_in_the_top_1_eV_of_filled_states_eV": 0.01, "mean_splitting_in_the_bottom_1_eV_of_empty_states_eV": 0.0, "largest_splitting_in_those_filled_states_eV": 0.109, "is_clearly_below_other_sorts_of_order": true, "best_other_order_less_best_altermagnet_meV_per_magnetic_atom": 5.1}, "ground_state": {"method": "r²SCAN", "program": "dft", "energy_above_hull_meV_per_atom": 120, "magnetic_order": "antiferromagnetic"}, "notes_on_the_results": {"notes": ["It is an altermagnet, of g-wave type. No translation or inversion takes one spin's atoms to the other's, but a sixfold screw rotation does. So the two spins' bands are split, with a sign that changes across four surfaces through Γ. Of the orders that were searched, the best that isn't an altermagnet lies 5.1 meV per Ir higher. That compares the best order of each sort on the structure and k-points of the search's rougher runs, and so leaves out what each gains by relaxing. An order that alternates from cell to cell is no altermagnet. For each of the 3 distinct ways to double the cell, the one that is most like this order was also run, with no atom moved from this order's own relaxed structure. The lowest of those, which alternates across the (001) planes, lies 5.5 meV per Ir higher. The energy that is given for the best other order counts the lowest of the doubled cells too.", "The splittings leave out spin–orbit coupling, and are between each band and the same band of the other spin at its k-point. A mean splitting is over a mesh of 251 k-points that is skewed to keep off the planes where symmetry allows no splitting. The largest splitting found in the top 1 eV of the filled states is 0.11 eV, between −0.63 and −0.52 eV from the valence top, at a point near k = (0.29, 0.02, 0.25). Bands are paired in order of energy, which understates a splitting where they cross. Here k is in the reciprocal axes of the conventional cell. Spin–orbit coupling can quench or turn the moments of Ir, so the real order is unsure.", "The remaining notes are on the crystal's structure and ground state.", "Without a U, the gap in r²SCAN of a compound with moments on an open d shell can be several times too narrow."]}, "run_times": {"this_property": ["r²SCAN single point with band energies (24 atoms, 180 k-points, bands at 125 k-points, spin-polarised): 53 s on 16 vCPUs (AMD EPYC).", "r²SCAN single point, 4 runs (spin-polarised): from 20 s to 44 s (both of those: 48 atoms, 72 k-points) on 16 vCPUs (AMD EPYC), summing to 1.9 min.", "Together these used 45 vCPU-minutes."]}}